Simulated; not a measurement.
{"formula": "Bi2Te2Se", "space_group": "P2_1/m", "property": "electronic permittivity and Born charges", "method": {"name": "HSE06 perturbation theory, with the ions held, on the structure from r²SCAN+rVV10", "program": "dft", "known_error": "In our tests of HSE06 on 19 crystals without moments, the electronic permittivity was typically 2% from the measured one, and at worst 35% too low."}, "notes": ["The structure's stability wasn't tested in HSE06.", "The remaining notes are on the crystal's structure and ground state.", "The ground state's two gaps alone don't show whether spin–orbit coupling has inverted the bands.", "Without spin–orbit coupling, the gap in r²SCAN+rVV10 of a compound of Pb, Bi or Po can be far wider than the real one, as it is in PbTe and Bi₂Te₃.", "With spin–orbit coupling a gap in r²SCAN+rVV10 is usually too narrow, unless the bands are inverted, so it needn't be nearer the real one than the gap without."], "caution": "Some of these results are doubtful; see the notes after them.", "structure": {"cell": {"a": 6.26, "b": 4.349, "c": 12.386, "beta": 101.61}, "sites": [["Bi", "2e", 0.1125, 0.25, 0.1495], ["Bi", "2e", 0.2796, 0.25, 0.5878], ["Te", "2e", 0.6333, 0.25, 0.2397], ["Te", "2e", 0.8106, 0.25, 0.6152], ["Se", "2e", 0.7451, 0.25, 0.9628]], "relaxed_in": "r²SCAN+rVV10", "starting_structure": "a calculated one from the Alexandria database"}, "values": {"electronic_permittivity": null, "refractive_index": null, "principal_refractive_indices": null, "birefringence": null, "reflectance_below_the_gap": null, "electronic_polarisability_Å3_per_formula_unit": null, "electronic_permittivity_tensor": null, "born_charges_e": null}, "ground_state": {"method": "r²SCAN+rVV10", "program": "dft", "energy_above_hull_meV_per_atom": 95, "magnetic_order": "none"}, "notes_on_the_results": {"notes": ["Those differ slightly, which adds to the error of any difference between the runs, and can by itself fail a check.", "The numbers that follow are only as calculated, and are too unsure to count as results. The response to a field didn't converge with the k-points of our usual mesh, and no finer one was run.", "Electronic permittivity ε∞, with the ions held: 15.87 along b, and from 16.31 to 23.92 in the plane of a and c, with a mean of 18.70. Well below the gap and above the vibrations, the mean gives a refractive index of 4.324, and the birefringence is 0.907.", "Born charges in e, as means over directions: Bi1 +5.77 (principal values +4.50, +4.87 and +7.93), Bi2 +6.74 (principal values +4.84, +6.86 and +8.53), Te1 −3.77 (principal values −4.85, −3.83 and −2.63), Te2 −5.64 (principal values −8.25, −4.77 and −3.90), Se −3.10 (principal values −4.33, −4.00 and −0.96).", "Where the gap without exact exchange is narrow or closed, as it is here, HSE06's electronic permittivity can be far off.", "Spin–orbit coupling more than halves the gap in r²SCAN+rVV10, so these values, which leave it out, may be far off.", "The remaining notes are on the crystal's structure and ground state.", "Started from a learned potential's guess instead, DFT relaxes the crystal into another form, with space group P2_1/m and 34.88 Å³ per atom, which is 52 meV per atom lower.", "The crystal lies 95 meV per atom above another structure of this formula, one from the Materials Project in space group R-3m."]}, "run_times": {"this_property": ["HSE06 single point (10 atoms, 32 k-points): 14 s on 16 vCPUs (AMD EPYC).", "HSE06 DFPT permittivity and Born charges with their ground state (10 atoms, 32 k-points): 25 min on 32 vCPUs (Intel Xeon).", "r²SCAN DFPT permittivity and Born charges with their ground state (10 atoms, 32 k-points): 1.7 min on 16 vCPUs (AMD EPYC).", "r²SCAN DFPT permittivity and Born charges with their ground state (10 atoms, 72 k-points, 490-point k-mesh for the density and further k-points of its own for the field's response): 7.3 min on 16 vCPUs (Intel Xeon).", "Together these used 16 vCPU-hours."]}}